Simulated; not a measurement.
{"formula": "RuIrO4", "space_group": "I4_1md", "property": "electron–phonon coupling and superconductivity", "method": {"name": "An attempt at harmonic phonons and their coupling to the electrons by linear response in r²SCAN, without spin–orbit coupling, and then at the isotropic Eliashberg equations, with an assumed μ* of 0.13, the conventional value (arXiv:cond-mat/9604124), which we take at the phonons' root mean square energy", "program": "dft", "known_error": "In our tests on 39 superconductors it gave 0.3 to 5.5 times the measured transition temperature, and typically 1.3 times, on 20 its λ was typically 1.5 times the value inferred from experiment, and a few metals that hardly superconduct, or don't, got transitions of up to 12 K."}, "notes": ["Spin–orbit coupling is left out, which may matter with Ir.", "The remaining notes are on the crystal's structure and ground state.", "Without a U, r²SCAN can turn an insulating oxide or halide with moments into a metal.", "The magnetic orders were compared without spin–orbit coupling, which is strong on Ru, and can change which is lowest.", "r²SCAN can give a metal moments that are too large, or that the real one lacks, and can choose the wrong order."], "caution": "Some of these results are doubtful; see the notes after them.", "values": {"electron_phonon_coupling_lambda": null, "superconducting_temperature_K": null}, "structure": {"cell": {"a": 6.344, "c": 6.286}, "sites": [["Ru", "4a", 0, 0, 0], ["Ir", "4a", 0, 0, 0.4986], ["O", "8b", 0, 0.1926, 0.7502], ["O", "8b", 0, 0.1926, 0.2484]], "relaxed_in": "r²SCAN", "starting_structure": "a calculated one from the Open Quantum Materials Database"}, "ground_state": {"method": "r²SCAN", "program": "dft", "energy_above_hull_meV_per_atom": 0, "magnetic_order": "antiferromagnetic"}, "notes_on_the_results": {"notes": ["No value is given. The ground state has moments, which a run in PBEsol didn't keep, and this calculation is of the crystal without them.", "The run's numbers follow all the same. They may be far off.", "The DFT code relaxed the crystal again in r²SCAN, where its volume is 0.4% smaller. Linear response gave its harmonic phonons and their coupling to the electrons, on a mesh that stands for a supercell 13 Å wide. The electrons' smearing of 0.4 eV, with which the phonons were calculated, can hide a weak charge-density wave. For the sums over the Fermi surface, the phonons and their coupling were interpolated onto a much denser mesh.", "Coupling: λ = 0.19, with 0.44 states per eV per atom at r²SCAN's Fermi level. The phonons that couple have a logarithmic mean of 49.4 meV and a root mean square of 62.1 meV, so λ⟨ω²⟩ = 721 meV². That product goes inversely as the mass of the atoms that move, so it weighs light atoms most, and compares the strength of scattering only between crystals of like masses. The highest phonon is 92.4 meV.", "Phonons under 66.6 meV give half of λ. By wavevector, the 44% of the zone that couples most strongly gives half. The three lowest of the 36 branches give 8%. By the atoms that move, Ru gives 0.03, Ir gives 0.03 and O gives 0.13.", "Transition: the isotropic Eliashberg equations give none down to 0.1 K with an assumed repulsion of μ* = 0.13, or even 0.10.", "The coupling makes the electrons 1 + λ = 1.19 times as heavy, and with that their heat capacity over the temperature is γ = 7.34 mJ/(mol K²) per formula unit. The bands alone give a plasma energy of E = 3.5 eV and a Fermi speed of v = 0.34 × 10⁶ m/s, in the mean over directions. With no isotropic transition, no gap, penetration depth or coherence length is given.", "With an eighth of the points on the mesh for the Fermi surface, λ comes out within 1%. The full mesh's density of states is within 3% of the converged one. The phonons' own mesh wasn't refined. At q = (0.5, 0, 0.5) in the reciprocal axes of the cell that is given, where a distortion would double the primitive cell, the phonons are merely interpolated, so an instability there could be missed.", "The remaining notes are on the crystal's structure and ground state.", "Spin–orbit coupling takes the ground state's density of states at the Fermi level from 0.23 to 0.28 per eV per atom."]}, "run_times": {"this_property": ["r²SCAN single point, 2 runs (12 atoms): 7 s (72 k-points) and 20 s (9×9×9 k-mesh) on 4 vCPUs (AMD EPYC).", "r²SCAN relaxation (12 atoms, 7×7×7 k-mesh, 5 steps): 8 s on 16 vCPUs (AMD EPYC).", "r²SCAN DFPT electron–phonon coupling with its ground state, Boltzmann resistivity and Eliashberg equations (12 atoms, 432 k-points, 16-point q-mesh, 8,192-point fine k- and q-mesh): 66 min on 60 vCPUs (AMD EPYC).", "Together these used 66 vCPU-hours."]}}